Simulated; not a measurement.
{"formula": "Cr2Pt9Zn", "space_group": "P4/mmm", "property": "orbital make-up of the electronic states", "method": {"name": "r²SCAN, with Löwdin's projections of the states", "program": "our DFT code", "known_error": "In our tests on 61 crystals, our DFT code and VASP agreed within 0.05 eV on a centre and 1 point on a share nine times in ten, but another choice of orbitals often changes a share by 10 to 60% of itself, and typically moves a centre by 0.1 eV, or by 0.3 for an early metal's d and 0.7 for a metal's p."}, "notes": ["Our DFT code projects the states on free atoms' orbitals, made orthogonal by Löwdin's method, and our own script averages over energy, so counts and shares are approximate.", "A shell's centre is the mean energy of the middle 80% of its filled states, over all its element's atoms, and its marks are the means around their 10% and 90% points. Its count includes its share of the bonds, so a formally empty shell has one too.", "In our tests against measurement (in arXiv:1505.05245 and arXiv:2007.11150), r²SCAN put the d states of Zn and Cd 1.6 to 3.2 eV too high.", "Energies are from the Fermi level, and states are counted down to −12 eV, or −17 for Cr 3d and Zn 3d. A shell may have gaps between its marks, so its centre is a mean and needn't be a level. Weight in a distant band can pull a mark far out, and the centre too.", "Densities of states are of both spins, and are converged to about 5%, except beside narrow peaks and in dips. Those at the Fermi level are averaged over about 0.1 eV, so beside a steep edge they take in its tail.", "The rest of the states lies in shells that aren't named, such as most elements' outer s, or in no orbital, as between the atoms. Most metals' empty p shells aren't projected on, so their neighbours' counts and shares take in part of that weight.", "These states are calculated without spin–orbit coupling, which would split Pt 5d.", "The remaining notes are on the crystal's structure and ground state.", "r²SCAN can give a metal moments that are too large, or that the real one lacks, and can choose the wrong order."], "caution": "The crystal's structure or ground state is in some doubt; see the notes after the results.", "structure": {"cell": {"a": 3.9, "c": 11.67}, "sites": [["Cr", "2g", 0, 0, 0.3331], ["Pt", "1c", 0.5, 0.5, 0], ["Pt", "2e", 0, 0.5, 0.5], ["Pt", "2h", 0.5, 0.5, 0.3331], ["Pt", "4i", 0, 0.5, 0.1672], ["Zn", "1a", 0, 0, 0]], "relaxed_in": "r²SCAN", "starting_structure": "a calculated one from the Alexandria database"}, "values": {"filled_shells": {"Cr 3d": {"electrons_per_atom": 4.9, "centre_eV": -2.09, "lower_mark_eV": -5.3, "upper_mark_eV": -0.3}, "Pt 5d": {"electrons_per_atom": 9.0, "centre_eV": -3.57, "lower_mark_eV": -6.1, "upper_mark_eV": -1.0}, "Zn 3d": {"electrons_per_atom": 10.0, "centre_eV": -7.16, "lower_mark_eV": -7.5, "upper_mark_eV": -5.8}}, "states_at_the_fermi_level_per_eV_per_atom": 0.95, "mean_states_per_eV_per_atom_in_ranges_from_the_fermi_level": {"−1.5 to 0 eV": 1.0, "−0.3 to 0 eV": 1.02, "0 to 0.3 eV": 0.91, "0 to 1.5 eV": 0.46}, "shares_at_the_fermi_level_percent": {"Pt 5d": 74, "Cr 3d": 20, "the rest": 7}, "states_at_the_fermi_level_per_eV_per_atom_of_its_element": {"Cr 3d": 1.11, "Pt 5d": 0.93, "Zn 3d": 0.008}}, "ground_state": {"method": "r²SCAN", "program": "our DFT code", "energy_above_hull_meV_per_atom": 0, "magnetic_order": "antiferromagnetic"}, "notes_on_the_results": {"notes": ["Within 1.5 eV of the Fermi level the density of states, per eV and atom and averaged over about 0.1 eV, is highest (1.10) at −1.30 eV. Within 1.5 eV of the Fermi level it is lowest (0.13) at the upper end of that range.", "The remaining notes are on the crystal's structure and ground state.", "A non-collinear magnetic order, of which none was calculated, is likely to be lower.", "In its magnetic order, a distortion shifts atoms by up to 0.03 Å, which is averaged out in the structure that is given."]}, "run_times": {"this_property": ["Our DFT code, r²SCAN single point with density of states (48 atoms, 81 k-points, 510-point k-mesh for the density of states, spin-polarised): 12 min on 16 vCPUs (AMD EPYC)."]}}